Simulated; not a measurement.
{"formula": "Ni2RuZnN", "space_group": "P4/mmm", "property": "magnetic ground state among collinear orders", "method": {"name": "r²SCAN", "program": "dft", "known_error": "On metals with no moment on V to Ni or in an f shell in our tests, it told rightly whether a magnet has a net moment or is an antiferromagnet in 4 of 7, gave moments to 7 of 18 that have no magnetic order, and made weak magnets' moments several times too large. Its competing phases and elements may have used any of our builds. Put on one zero, their energies agreed within 0.13 meV per atom in nine of ten, but about one magnetic run in fifty ended in another state."}, "notes": ["The moments are spins alone, and a site's is that within a sphere whose radius is about 0.4 of its atom's shortest bond."], "caution": "Some of these results are doubtful; see the notes after them.", "structure": {"cell": {"a": 3.772, "c": 3.91}, "sites": [["Ni", "2e", 0, 0.5, 0.5], ["Ru", "1a", 0, 0, 0], ["Zn", "1c", 0.5, 0.5, 0], ["N", "1b", 0, 0, 0.5]], "relaxed_in": "r²SCAN", "starting_structure": "a calculated one from the Alexandria database"}, "values": {"magnetic_order": "ferromagnetic", "kind_of_order_is_decided_in_this_method": false, "net_moment_μB_per_formula_unit": 0.27, "magnetisation_T": 0.056, "site_moments_μB": {"Ni": 0.06, "Ru": 0.12}, "spin_polarisation_at_fermi_level_percent": -3, "list_of_orders": [{"order": "parallel spins", "energy_meV_per_magnetic_atom": -2.4}, {"order": "no moments", "energy_meV_per_magnetic_atom": 0}]}, "ground_state": {"method": "r²SCAN", "program": "dft", "energy_above_hull_meV_per_atom": 60}, "notes_on_the_results": {"notes": ["By their coarse meshes of k-points, the list's energies can be several meV off.", "The polarisation is averaged over about 0.1 eV, and is negative since it favours the minority spin.", "The magnetic order is undecided, since the lowest states are too close to rank with confidence. The values are for one of them. The pairs that N bridges at over 140° are Ru–N–Ru at 3.91 Å (180°). DFT often gives a metal weak moments that the real one lacks, so this one's may not be real.", "This is the lowest state found from seven collinear starts. The list's distances and energies, per Ru, are from rougher runs with fewer k-points, on the structure relaxed from parallel spins. With the full k-points, and relaxed only where that promised a gain, the best other state lies 1.4 meV per Ru higher."]}}